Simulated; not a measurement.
{"material": "amorphous SiO₂/largely crystalline HfO₂ with an oxide layer of 75% W and 25% Yb", "family": "dipole layers between amorphous silica and largely crystalline hafnia", "design": {"dopant": "W", "codopant": "Yb", "share": 25}, "added_cations_1e14_per_cm2": {"W": 5.44, "Yb": 1.81}, "method": "Learned potentials made this structure. NEP89 quenched the two films, and PET-MAD relaxed them, and then, with every mass set to 25 u, melted the middle of the stack at 5000 K, held it at 3200 K for 4.5 ps, cooled it to 1400 K in 9 ps and then to 100 K, and relaxed it. r²SCAN in VASP at 420 eV (PAW, Γ point, dipole correction) then relaxed it for up to 12 steps, towards 0.12 eV/Å. Atoms tagged 0 stayed where the potentials put them, and those tagged 2 moved as one body. A threshold shift is the vacuum step of a blank, which is the same stack with a layer of HfO₂, less this stack's. The learned potential is poor for open 4f shells, so it melted Lu in place of Yb, and only the DFT relaxation tells the two apart. There Yb is trivalent, with its 4f electrons held in the core, so their levels are left out of the gap. Our DFT code has no PAW file of Eu, Gd or Yb with 4f in the core, so VASP calculated these cells. The undoped ones are our DFT code's.", "check_against_measurements": "This method missed its check: for six elements, differences between mean shifts were 0.32 V off, where 0.25 was allowed and predicting no change gives 0.44. That supports a large change's direction, and not its size. The other quantities are unchecked. No measured shift was compared for W. No measured shift was compared for Yb.", "limits": "There is no silicon channel, gate metal or fixed charge, and the layer was put at the interface by hand. The potentials have no explicit long-range electrostatics. PET-MAD's energies favour large dipoles more than r²SCAN's do, so it probably exaggerates differences between layers. The slab's free faces can set its gap. The melt's height is fixed by an assumed volume for each oxide, which the added thickness mostly repeats.", "note": "This is one small glass. Its step scatters from glass to glass by 0.6 to 1.2 V, depending on the layer, so only the mean of many is a prediction. A state's shares are of its weight inside VASP's PAW spheres, and another division would give other shares.", "zero_of_the_shifts": "The blank only adds HfO₂ to HfO₂, which should shift nothing, yet its vacuum step lies 0.26 ± 0.05 V from that of the stack with no layer, for an unknown cause. So the zero of these shifts is unsure by about that much, and those from the blank were mostly more negative than the measured ones. This layer's mean shift is negative from the blank and positive from the stack with no layer, so the calculation doesn't show which way it moves a threshold.", "threshold_shift_of_all_cells_V": {"mean": -0.183, "standard_error": 0.09, "cells": 126, "mean_from_the_stack_with_no_layer": 0.083}, "r2SCAN": {"vacuum_step_hafnia_less_silica_eV": -1.912, "slab_gap_eV": 3.011, "highest_filled_state_shares": {"Si": 0.0, "O": 0.94, "Hf": 0.06, "W": 0.0, "Yb": 0.0}, "lowest_empty_state_shares": {"Si": 0.0, "O": 0.21, "Hf": 0.09, "W": 0.7, "Yb": 0.0}, "threshold_shift_V": 0.218, "largest_force_left_eV_per_angstrom": 0.131, "dopants": {"W": {"effective_coordination_number": 4.52, "oxygen_bond_angstrom": 1.84, "share_of_its_oxygens_on_Si": 0.19, "share_of_its_oxygens_on_Hf": 0.59}, "Yb": {"effective_coordination_number": 6.0, "oxygen_bond_angstrom": 2.247, "share_of_its_oxygens_on_Si": 0.1, "share_of_its_oxygens_on_Hf": 0.7}}, "Si_O_Si_bridges": 43, "oxygens_on_one_Si": 10, "O_O_bonds": 0}, "structure_from_the_learned_potentials": {"cell_angstrom": [10.5, 10.5, 30.0], "elements": "Si O O O O O Si O O O O O Si Si O Si O O O Si O O O Si O Si Si Si O O Si Si O Si Si Si O O O Si Si O Si O O Si O O O O O Si O Si O O O O Si O Si O Si O O O O O O O O O O O O O O O Hf Hf O O O O O Hf Hf Hf Hf O O O O O O O Hf O Hf Hf O Hf O Hf Hf O O O O O Hf O O O O O O Hf O O O Hf O O Hf Hf O Hf O O Hf O Hf Hf O Hf O O O O O O Hf Hf O O W O O O O O O O W O Yb O W O O O O Yb O O O W O W W O O", "tags": "11011111001111111000010010000111011000100000100000101010101000101110011111122212122121211121221121222221222111211212211212111112221221221112221111111111111111111111111111111", "positions_angstrom": [[9.834, 2.228, 11.572], [9.293, 3.061, 16.795], [5.498, 1.942, 7.664], [5.169, 8.253, 11.872], [8.356, 1.621, 11.838], [3.577, 7.923, 9.764], [2.564, 6.789, 9.286], [1.343, 1.146, 19.761], [8.62, 5.064, 6.564], [3.021, 6.167, 7.87], [1.91, 0.322, 14.324], [6.973, 3.551, 10.861], [4.857, 8.688, 10.341], [6.941, 2.406, 12.026], [1.985, 2.939, 13.895], [6.35, 2.959, 15.111], [5.518, 5.677, 10.588], [2.45, 4.68, 5.661], [6.457, 4.384, 7.893], [3.416, 8.642, 6.125], [3.221, 0.674, 7.304], [7.927, 5.692, 9.294], [1.993, 8.897, 6.921], [6.089, 3.212, 6.842], [4.76, 3.16, 14.944], [8.752, 9.887, 7.186], [2.376, 6.126, 6.356], [6.188, 8.374, 7.676], [5.011, 3.895, 5.838], [3.816, 1.988, 9.786], [4.095, 5.29, 11.285], [4.239, 1.137, 11.097], [9.232, 0.253, 5.887], [7.086, 5.152, 10.6], [9.234, 5.112, 12.662], [0.744, 7.982, 7.448], [3.233, 3.182, 7.657], [9.786, 8.64, 7.359], [1.101, 7.466, 8.983], [7.53, 5.58, 7.68], [8.826, 3.444, 6.465], [0.48, 1.343, 7.504], [0.002, 1.269, 5.945], [3.533, 9.895, 5.095], [2.776, 5.599, 10.38], [3.462, 3.5, 6.057], [7.404, 2.807, 5.994], [4.726, 8.61, 7.058], [8.807, 0.345, 8.506], [3.287, 2.171, 5.151], [3.891, 6.174, 12.709], [3.953, 1.818, 8.206], [0.385, 1.437, 12.501], [2.821, 0.724, 5.698], [9.143, 7.931, 16.064], [9.991, 2.781, 5.538], [5.665, 1.471, 11.76], [9.069, 2.975, 8.007], [4.498, 7.628, 13.201], [6.768, 6.92, 7.258], [9.789, 1.638, 8.564], [0.836, 6.633, 6.517], [1.837, 1.503, 13.187], [7.237, 9.408, 7.012], [4.422, 10.211, 10.396], [10.298, 1.94, 10.049], [9.856, 3.839, 11.866], [3.229, 7.18, 5.444], [1.272, 0.677, 5.184], [7.898, 5.674, 11.92], [6.915, 2.913, 13.564], [6.088, 8.5, 9.295], [8.91, 5.629, 21.24], [5.879, 5.229, 20.624], [6.68, 1.755, 16.086], [10.155, 5.413, 24.856], [2.098, 5.418, 24.895], [7.666, 3.67, 23.087], [4.724, 3.611, 20.297], [0.95, 0.163, 24.476], [8.391, 5.584, 17.552], [10.192, 3.662, 22.899], [2.099, 8.912, 24.895], [6.867, 7.138, 19.412], [4.899, 5.424, 24.837], [10.232, 0.245, 20.687], [3.53, 8.917, 23.361], [1.772, 4.812, 19.303], [3.49, 4.176, 13.944], [9.04, 8.983, 21.191], [4.901, 1.924, 24.839], [9.676, 7.642, 18.849], [10.192, 7.164, 22.899], [4.94, 7.169, 22.879], [9.071, 1.88, 21.249], [4.621, 4.684, 18.351], [8.783, 5.42, 23.383], [3.774, 8.792, 21.301], [8.782, 1.92, 23.383], [0.95, 7.165, 24.478], [7.668, 7.172, 23.088], [6.191, 0.172, 24.471], [4.899, 8.922, 24.835], [5.699, 8.617, 16.025], [0.951, 3.664, 24.478], [2.412, 0.164, 23.077], [4.94, 3.668, 22.882], [5.783, 6.737, 17.036], [6.457, 0.543, 19.367], [3.133, 4.586, 20.754], [6.192, 3.671, 24.47], [7.419, 3.51, 19.175], [1.879, 6.049, 17.762], [7.339, 5.422, 24.9], [4.174, 1.893, 21.286], [2.414, 3.668, 23.08], [10.155, 8.921, 24.855], [8.868, 3.742, 20.54], [3.694, 8.174, 16.558], [2.101, 1.914, 24.895], [9.206, 0.212, 19.049], [6.192, 7.172, 24.467], [3.234, 8.519, 13.817], [9.044, 8.586, 11.1], [3.81, 6.18, 17.045], [0.274, 7.335, 17.144], [1.085, 9.051, 20.879], [3.531, 1.917, 23.363], [7.342, 1.924, 24.905], [7.664, 0.174, 23.089], [6.588, 5.442, 18.437], [7.339, 8.923, 24.901], [3.53, 5.419, 23.363], [5.371, 7.269, 20.798], [2.411, 7.167, 23.076], [8.782, 8.923, 23.382], [6.25, 9.03, 20.94], [2.014, 3.122, 18.057], [1.472, 6.683, 20.271], [4.939, 0.17, 22.882], [10.159, 1.914, 24.852], [10.19, 0.161, 22.896], [10.102, 7.268, 20.757], [4.984, 0.132, 20.618], [1.172, 8.804, 11.838], [3.415, 10.113, 19.314], [2.489, 8.478, 19.777], [5.525, 7.456, 14.395], [10.243, 6.415, 12.689], [9.214, 0.47, 16.199], [1.567, 8.616, 18.296], [2.368, 0.456, 16.955], [4.227, 2.011, 18.825], [3.884, 7.244, 19.344], [8.612, 9.533, 15.412], [9.636, 9.352, 13.836], [7.798, 1.468, 17.783], [8.997, 4.662, 14.193], [2.561, 1.443, 18.416], [4.045, 3.862, 11.992], [7.255, 9.401, 17.128], [4.453, 10.193, 15.523], [10.479, 5.593, 16.117], [7.716, 9.132, 19.284], [10.493, 4.125, 19.612], [7.004, 4.308, 15.85], [3.047, 1.162, 12.173], [10.136, 8.274, 12.367], [3.256, 5.527, 15.341], [2.761, 9.52, 15.311], [8.936, 4.611, 16.096], [1.272, 8.545, 15.802], [7.02, 9.585, 14.628]]}, "structure_after_r2SCAN": {"cell_angstrom": [10.5, 10.5, 30.0], "elements": "Si O O O O O Si O O O O O Si Si O Si O O O Si O O O Si O Si Si Si O O Si Si O Si Si Si O O O Si Si O Si O O Si O O O O O Si O Si O O O O Si O Si O Si O O O O O O O O O O O O O O O Hf Hf O O O O O Hf Hf Hf Hf O O O O O O O Hf O Hf Hf O Hf O Hf Hf O O O O O Hf O O O O O O Hf O O O Hf O O Hf Hf O Hf O O Hf O Hf Hf O Hf O O O O O O Hf Hf O O W O O O O O O O W O Yb O W O O O O Yb O O O W O W W O O", "tags": "11011111001111111000010010000111011000100000100000101010101000101110011111122212122121211121221121222221222111211212211212111112221221221112221111111111111111111111111111111", "positions_angstrom": [[9.942, 2.263, 11.546], [9.56, 3.106, 16.646], [5.498, 1.942, 7.664], [5.261, 8.268, 11.811], [8.467, 1.656, 11.833], [3.614, 7.974, 9.72], [2.6, 6.821, 9.282], [1.707, 1.281, 19.696], [8.62, 5.064, 6.564], [3.021, 6.167, 7.87], [2.045, 0.398, 14.301], [7.087, 3.579, 10.81], [4.89, 8.736, 10.312], [7.057, 2.457, 11.992], [2.141, 3.028, 13.937], [6.56, 3.107, 15.05], [5.605, 5.701, 10.579], [2.45, 4.68, 5.661], [6.457, 4.384, 7.893], [3.416, 8.642, 6.125], [3.221, 0.674, 7.304], [7.984, 5.71, 9.265], [1.993, 8.897, 6.921], [6.089, 3.212, 6.842], [4.971, 3.342, 14.928], [8.752, 9.887, 7.186], [2.376, 6.126, 6.356], [6.188, 8.374, 7.676], [5.011, 3.895, 5.838], [3.876, 2.027, 9.786], [4.184, 5.326, 11.276], [4.332, 1.201, 11.1], [9.232, 0.253, 5.887], [7.168, 5.182, 10.577], [9.4, 5.189, 12.53], [0.744, 7.982, 7.448], [3.233, 3.182, 7.657], [9.786, 8.64, 7.359], [1.12, 7.466, 8.986], [7.53, 5.58, 7.68], [8.826, 3.444, 6.465], [0.48, 1.343, 7.504], [0.002, 1.269, 5.945], [3.533, 9.895, 5.095], [2.853, 5.656, 10.4], [3.462, 3.5, 6.057], [7.404, 2.807, 5.994], [4.726, 8.61, 7.058], [8.807, 0.345, 8.506], [3.287, 2.171, 5.151], [4.027, 6.208, 12.706], [3.953, 1.818, 8.206], [0.51, 1.545, 12.512], [2.821, 0.724, 5.698], [9.408, 7.979, 16.001], [9.991, 2.781, 5.538], [5.766, 1.534, 11.759], [9.069, 2.975, 8.007], [4.625, 7.68, 13.163], [6.768, 6.92, 7.258], [9.789, 1.638, 8.564], [0.836, 6.633, 6.517], [1.962, 1.608, 13.203], [7.237, 9.408, 7.012], [4.478, 10.26, 10.42], [10.361, 1.924, 10.029], [9.97, 3.883, 11.766], [3.229, 7.18, 5.444], [1.272, 0.677, 5.184], [8.007, 5.715, 11.879], [7.076, 3.063, 13.492], [6.122, 8.534, 9.284], [9.32, 5.761, 21.152], [6.058, 5.425, 20.49], [6.923, 1.863, 15.963], [10.64, 5.564, 24.741], [2.583, 5.57, 24.78], [8.151, 3.822, 22.972], [5.114, 3.7, 20.027], [1.435, 0.314, 24.361], [8.729, 5.667, 17.478], [10.678, 3.814, 22.784], [2.584, 9.064, 24.78], [7.216, 7.269, 19.286], [5.385, 5.576, 24.722], [10.591, 0.388, 20.577], [4.016, 9.069, 23.246], [1.981, 4.864, 19.149], [3.637, 4.278, 13.943], [9.446, 9.124, 21.091], [5.386, 2.075, 24.724], [10.028, 7.746, 18.773], [10.677, 7.316, 22.784], [5.426, 7.321, 22.764], [9.468, 2.032, 21.145], [4.994, 4.805, 18.126], [9.268, 5.572, 23.268], [4.188, 8.917, 21.189], [9.268, 2.072, 23.268], [1.436, 7.317, 24.363], [8.153, 7.324, 22.973], [6.676, 0.324, 24.356], [5.385, 9.073, 24.72], [5.981, 8.769, 15.899], [1.437, 3.816, 24.363], [2.897, 0.316, 22.962], [5.425, 3.819, 22.767], [6.088, 6.926, 16.919], [6.806, 0.656, 19.208], [3.394, 4.438, 20.422], [6.678, 3.823, 24.355], [7.599, 3.683, 19.173], [2.183, 6.148, 17.67], [7.825, 5.574, 24.785], [4.68, 2.029, 21.138], [2.9, 3.819, 22.965], [10.641, 9.072, 24.74], [9.114, 3.88, 20.459], [3.986, 8.329, 16.483], [2.587, 2.065, 24.78], [9.572, 0.335, 18.944], [6.678, 7.324, 24.352], [3.361, 8.567, 13.746], [9.268, 8.694, 10.878], [4.107, 6.33, 16.964], [0.57, 7.39, 17.052], [1.464, 9.18, 20.766], [4.017, 2.068, 23.248], [7.828, 2.075, 24.79], [8.15, 0.325, 22.974], [6.897, 5.617, 18.266], [7.825, 9.075, 24.786], [4.016, 5.571, 23.248], [5.744, 7.427, 20.676], [2.897, 7.319, 22.961], [9.268, 9.074, 23.266], [6.663, 9.178, 20.812], [2.239, 3.213, 17.856], [1.831, 6.748, 20.19], [5.424, 0.322, 22.767], [10.645, 2.066, 24.736], [10.676, 0.312, 22.781], [10.505, 7.394, 20.669], [5.39, 0.252, 20.496], [1.438, 8.855, 11.596], [3.772, 10.235, 19.204], [2.862, 8.608, 19.655], [5.699, 7.574, 14.326], [10.438, 6.463, 12.436], [9.556, 0.528, 16.016], [1.891, 8.679, 18.199], [2.643, 0.505, 16.855], [4.532, 2.14, 18.62], [4.249, 7.362, 19.218], [8.936, 9.567, 15.258], [9.925, 9.331, 13.663], [8.129, 1.459, 17.567], [9.253, 4.793, 14.091], [2.855, 1.569, 18.278], [4.15, 3.904, 12.004], [7.566, 9.578, 17.009], [4.714, 10.286, 15.318], [10.794, 5.653, 16.02], [8.111, 9.227, 19.179], [10.683, 4.206, 19.428], [7.271, 4.432, 15.791], [3.158, 1.254, 12.188], [10.387, 8.329, 12.124], [3.5, 5.69, 15.285], [2.991, 9.62, 15.25], [9.223, 4.695, 15.987], [1.511, 8.614, 15.751], [7.324, 9.605, 14.484]]}, "run_times": ["melt and quench of 2 cells with the learned potential PET-MAD, 64 runs (173 atoms): 2,274 to 6,916 s each on 4 vCPUs (AMD EPYC, Intel Xeon).", "r²SCAN relaxation in VASP, 128 runs (173 atoms): 1,358 to 14,206 s each on 16 vCPUs (AMD EPYC, Intel Xeon).", "HSE06 single point in VASP, 4 runs (173 atoms): 2,264 to 3,886 s each on 16 vCPUs (AMD EPYC, Intel Xeon)."]}